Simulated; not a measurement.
{"formula": "ScZrPt2Sn2", "space_group": "R3m", "property": "electric field gradients and quadrupole couplings", "method": {"name": "r²SCAN", "program": "dft", "known_error": "These runs use's own PAW data, which differ from the ground state's."}, "notes": ["The gradients are for atoms at rest. Vzz is the tensor's principal value of largest size. A coupling is the size of eQVzz/h, for the isotope's tabulated quadrupole moment Q (Stone, IAEA, INDC(NDS)-0833, 2021). A site's number counts its element's sites in the structure's order.", "Spin–orbit coupling is left out, which can move the gradients at and beside Pt and Sn. In our tests it moved some heavy elements' by next to nothing, and Bi's in Bi₂Se₃ by over half."], "caution": "Some of these results are doubtful; see the notes after them.", "structure": {"cell": {"a": 4.506, "c": 22.175}, "sites": [["Sc", "3a", 0, 0, 0], ["Zr", "3a", 0, 0, 0.4973], ["Pt", "3a", 0, 0, 0.1248], ["Pt", "3a", 0, 0, 0.6222], ["Sn", "3a", 0, 0, 0.2492], ["Sn", "3a", 0, 0, 0.7474]], "relaxed_in": "r²SCAN", "starting_structure": "a guess, made by putting other elements into another crystal's structure, and relaxing or resizing it with learned potentials"}, "values": {"sites": {"Sc": {"Vzz_1e21_V_per_m2": -0.58, "asymmetry": 0.0, "isotope": "45Sc", "quadrupole_coupling_size_MHz": 3.06, "highest_NQR_line_MHz": 0.657}, "Zr": {"Vzz_1e21_V_per_m2": 0.9, "asymmetry": 0.0, "isotope": "91Zr", "quadrupole_coupling_size_MHz": 3.83, "highest_NQR_line_MHz": 1.15}, "Pt1": {"Vzz_1e21_V_per_m2": 3.72, "asymmetry": 0.0, "Vzz_axis": "along c (along its bonds to Sc and Sn)"}, "Pt2": {"Vzz_1e21_V_per_m2": -6.83, "asymmetry": 0.0, "Vzz_axis": "along c (along its bonds to Sn and Zr)"}, "Sn1": {"Vzz_1e21_V_per_m2": -0.69, "asymmetry": 0.0}, "Sn2": {"Vzz_1e21_V_per_m2": -0.61, "asymmetry": 0.0}}}, "ground_state": {"method": "r²SCAN", "program": "dft", "energy_above_hull_meV_per_atom": 9, "magnetic_order": "none"}, "notes_on_the_results": {"notes": ["By Löwdin's projections in the DFT code, Pt1's d orbitals hold 8.93 electrons, and dxy + dx²−y² − (dxz + dyz)/2 − dz² is −0.05, with z along the axis of Vzz; Pt2's d orbitals hold 9.01 electrons, and dxy + dx²−y² − (dxz + dyz)/2 − dz² is +0.04, with z along the axis of Vzz. These counts move charge from anions to cations, so they compare only between sites with like neighbours, and to about 0.03 electron. A positive imbalance makes Vzz more positive, but uneven p orbitals, which aren't counted, often outweigh it.", "The gradient at Pt1 and Pt2 is what is left of large parts that cancel.", "At Sc, Zr, Sn1 and Sn2, a coarser mesh of k-points may change the gradient by up to a quarter, or by 0.04 × 10²¹ V/m² where it is small.", "We haven't compared a gradient at Pt1 and Pt2 with measurement, so the known error doesn't cover it."]}, "run_times": {"this_property": ["r²SCAN single point with electric field gradients (6 atoms, 2,916 k-points): 2.9 min on 4 vCPUs (Intel Xeon).", "r²SCAN single point with electric field gradients on a coarser k-mesh as a check (6 atoms, 1,372 k-points): 46 s on 4 vCPUs (Intel Xeon).", "r²SCAN single point (6 atoms, 864 k-points): 30 s on 4 vCPUs (AMD EPYC).", "Together these used 17 vCPU-minutes."]}}